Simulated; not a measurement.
{"formula": "ScMnGa4", "space_group": "Pmma", "property": "relaxed structure and formation energy", "method": {"name": "r²SCAN", "program": "dft", "known_error": "On magnetic metals in our tests, it missed measured formation enthalpies by 0.08 eV per atom and volumes by 2% on average. Its competing phases and elements may have used any of our builds. Put on one zero, their energies agreed within 0.13 meV per atom in nine of ten, but about one magnetic run in fifty ended in another state."}, "notes": ["The hull is built from a list of measured and predicted phases of these elements, in the same method. Most of those were relaxed by a learned potential and then loosely by DFT, which in a few left the potential's cell as it was.", "In our tests the cohesive energies of 22 transition metals missed by 0.4 eV per atom on average, and a compound carries its elements' errors in proportion.", "The states at the Fermi level are averaged over about 0.1 eV.", "A label such as Ga1 counts that element's sites, in the structure's order.", "The formation energy is relative to hcp Sc (ferromagnetic in r²SCAN, unlike the real metal; the moments lower that metal by about 40 meV per Sc atom), antiferromagnetic δ-Mn (lower in r²SCAN than its usual form) and α-Ga.", "Our list of phases has no other structure of this formula, so none was compared.", "r²SCAN can give a metal moments that are too large, or that the real one lacks, and can choose the wrong order."], "structure": {"cell": {"a": 5.637, "b": 3.977, "c": 8.656}, "sites": [["Sc", "2e", 0.25, 0, 0.1635], ["Mn", "2e", 0.25, 0, 0.5311], ["Ga", "2b", 0, 0.5, 0], ["Ga", "2e", 0.25, 0, 0.8306], ["Ga", "4j", 0.0112, 0.5, 0.3473]], "relaxed_in": "r²SCAN", "before_relaxation": {"source": "a guess, made by putting other elements into a known structure and scaling its cell", "space_group": "Cmcm", "cell": {"a": 4.088, "b": 15.146, "c": 6.502}, "sites": [["Sc", "4c", 0, 0.3736, 0.25], ["Mn", "4c", 0, 0.7218, 0.25], ["Ga", "4a", 0, 0, 0], ["Ga", "4c", 0, 0.5654, 0.25], ["Ga", "8f", 0, 0.184, 0.0467]]}}, "values": {"formation_energy_eV_per_atom": -0.389, "energy_above_hull_meV_per_atom": 31, "cohesive_energy_eV_per_atom": 3.49, "band_gap_eV": 0.0, "states_at_fermi_level_per_eV_per_atom": 0.38, "unenhanced_sommerfeld_coefficient_mJ_per_K2_per_mol_of_atoms": 0.89, "density_g_per_cm3": 6.48, "volume_Å3_per_atom": 16.17, "magnetic_order": "antiferromagnetic", "kind_of_order_is_decided_in_this_method": true, "net_moment_μB_per_formula_unit": 0.0, "dimensions_of_bonding": 3, "is_polar": false, "nearest_neighbours_Å": {"Mn–Ga": 2.59, "Ga–Ga": 2.65, "Sc–Ga": 2.82}, "neighbours": {"Sc": "11 Ga (6 at 2.82 and 5 at 2.88 Å) and 1 Mn at 3.18 Å [cuboctahedron]", "Mn": "9 Ga (1 at 2.59, 4 at 2.69 and 4 at 2.88 Å), 2 Mn at 2.87 Å and 1 Sc at 3.18 Å [cuboctahedron]", "Ga1": "8 Ga (2 at 2.82, 4 at 2.84 and 2 at 3.01 Å) and 4 Sc at 2.82 Å [cuboctahedron]", "Ga2": "1 Mn at 2.59 Å, 3 Sc (2 at 2.82 and 1 at 2.88 Å) and 8 Ga (4 at 2.84 and 4 at 2.91 Å) [cuboctahedron]", "Ga3": "6 Ga at 2.65 to 3.01 Å, 4 Mn (2 at 2.69 and 2 at 2.88 Å) and 2 Sc at 2.88 Å [cuboctahedron]"}, "shortest_distances_of_other_pairs_Å": {"Sc–Sc": 3.98}, "lowest_mixture_of_other_formulas": [{"formula": "ScGa3", "space_group": "Pm-3m", "share_of_atoms": 0.667, "formation_energy_eV_per_atom": -0.513, "structure_is_from": "the Materials Project"}, {"formula": "MnGa", "space_group": "P4/mmm", "share_of_atoms": 0.333, "formation_energy_eV_per_atom": -0.236, "structure_is_from": "the Materials Project"}], "energy_above_that_mixture_meV_per_atom": 31}, "notes_on_the_results": {"notes": ["A learned potential took the first steps in at least one of the crystal's relaxations, and DFT finished the one that gave this structure. No distortion of lower symmetry was looked for, except any that an order of spins or orbitals brings, so the crystal may be unstable against one.", "The crystal's relaxation began in space group Cmcm with 12 atoms in the primitive cell, and didn't keep that symmetry."]}, "run_times": {"relaxation_and_ground_state": ["The learned potential PET-OMat, first guess at the structure, which DFT may not use (12 atoms): 10 s on 4 vCPUs (AMD EPYC).", "r²SCAN single point, 14 runs (12 atoms, spin-polarised): from 15 s (48 k-points) to 31 s (200 k-points, light settings) on 4 vCPUs (AMD EPYC), summing to 5.5 min.", "r²SCAN single point, 21 runs (spin-polarised): from 11 s (24 atoms, 100 k-points, light settings) to 45 s (24 atoms, 216 k-points) on 16 vCPUs (AMD EPYC), summing to 7.1 min.", "r²SCAN relaxation, 16 runs (spin-polarised): from 13 s (12 atoms, 200 k-points, 4 steps) to 2.1 min (24 atoms, 120 k-points, 7 steps) on 16 vCPUs (AMD EPYC), summing to 12 min.", "r²SCAN single point, 19 runs (spin-polarised): from 30 s (12 atoms, 192 k-points, light settings) to 11 min (24 atoms, 240 k-points) on 4 vCPUs (Intel Xeon), summing to 39 min.", "r²SCAN relaxation, 3 runs (24 atoms, 120 k-points, spin-polarised): from 47 s (2 steps) to 2.5 min (6 steps) on 4 vCPUs (Intel Xeon), summing to 4.8 min.", "r²SCAN single point with band energies (24 atoms, 240 k-points, bands at 116 k-points, spin-polarised): 4.3 min on 16 vCPUs (Intel Xeon).", "Together these used 9.5 vCPU-hours."]}}